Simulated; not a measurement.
{"formula": "MgAg8Sn2", "space_group": "Immm", "property": "relaxed structure and formation energy", "method": {"name": "r²SCAN", "program": "dft", "known_error": "On alloys and other crystals with few anions or none in our tests, it missed measured formation enthalpies by 0.05 eV per atom and volumes by 1.5% on average. Its competing phases and elements may have used any of our builds. Put on one zero, their energies agreed within 0.13 meV per atom in nine of ten, but about one magnetic run in fifty ended in another state."}, "notes": ["A learned potential took the relaxation's first steps, and DFT finished it. No distortion of lower symmetry was looked for, except any that an order of spins or orbitals brings, so the crystal may be unstable against one.", "The values with spin–orbit coupling rest on a further run, with no atom moved. All the others leave it out.", "The hull is built from a list of measured and predicted phases of these elements, in the same method. Most of those were relaxed by a learned potential and then loosely by DFT, which in a few left the potential's cell as it was.", "In our tests the cohesive energies of 22 transition metals missed by 0.4 eV per atom on average, and a compound carries its elements' errors in proportion.", "The states at the Fermi level are averaged over about 0.1 eV.", "A label such as Ag1 counts that element's sites, in the structure's order.", "The formation energy is relative to hcp Mg, fcc Ag and grey Sn.", "r²SCAN puts grey tin, the reference for Sn, about 0.1 eV per atom too far below white tin, the metal (against the real difference in Mehl et al., arXiv:2010.07168). So a metal's formation energy can be about 0.1 eV too high for each Sn atom, as our fit to measured intermetallics also finds, with a wide scatter. That changes its energy above the hull only where elemental Sn is a competing phase."], "values": {"formation_energy_eV_per_atom": 0.011, "energy_above_hull_meV_per_atom": 58, "cohesive_energy_eV_per_atom": 2.82, "band_gap_eV": 0.0, "states_at_fermi_level_per_eV_per_atom": 0.31, "unenhanced_sommerfeld_coefficient_mJ_per_K2_per_mol_of_atoms": 0.74, "density_g_per_cm3": 8.79, "volume_Å3_per_atom": 19.32, "magnetic_order": "none", "formation_energy_with_spin_orbit_eV_per_atom": 0.012, "band_gap_with_spin_orbit_eV": 0.0, "states_at_fermi_level_with_spin_orbit_per_eV_per_atom": 0.31, "dimensions_of_bonding": 3, "is_polar": false, "nearest_neighbours_Å": {"Ag–Ag": 2.84, "Ag–Sn": 2.89, "Mg–Ag": 2.9}, "neighbours": {"Mg": "12 Ag (8 at 2.90 and 4 at 2.92 Å) [cuboctahedron]", "Ag1": "6 Ag (4 at 2.84 and 2 at 2.88 Å), 2 Sn at 2.89 Å and 2 Mg at 2.92 Å", "Ag2": "8 Ag (2 at 2.88, 2 at 2.92 and 4 at 3.00 Å), 2 Mg at 2.90 Å and 2 Sn at 2.96 Å [cuboctahedron]", "Ag3": "7 Ag (2 at 2.84, 3 at 2.92 and 2 at 3.00 Å), 1 Mg at 2.90 Å and 3 Sn (2 at 3.00 and 1 at 3.08 Å)", "Sn": "10 Ag at 2.89 to 3.08 Å and 1 Sn at 3.58 Å"}, "lowest_mixture_of_other_formulas": [{"formula": "Mg3Ag13", "space_group": "P4mm", "share_of_atoms": 0.485, "formation_energy_eV_per_atom": -0.098, "structure_is_by_analogy": true}, {"formula": "Ag", "share_of_atoms": 0.333}, {"formula": "Sn", "share_of_atoms": 0.182}], "energy_above_that_mixture_meV_per_atom": 58}, "structure": {"cell": {"a": 4.164, "b": 8.62, "c": 11.845}, "sites": [["Mg", "2a", 0, 0, 0], ["Ag", "4h", 0, 0.2626, 0.5], ["Ag", "4j", 0.5, 0, 0.1706], ["Ag", "8l", 0, 0.2502, 0.1633], ["Sn", "4i", 0, 0, 0.3488]], "relaxed_in": "r²SCAN", "before_relaxation": {"source": "a calculated one from the Alexandria database", "space_group": "Immm", "cell": {"a": 4.209, "b": 8.616, "c": 12.087}, "sites": [["Mg", "2a", 0, 0, 0], ["Ag", "4h", 0, 0.2647, 0.5], ["Ag", "4j", 0.5, 0, 0.1712], ["Ag", "8l", 0, 0.2489, 0.1636], ["Sn", "4i", 0, 0, 0.3514]]}}, "notes_on_the_results": {"notes": ["Another structure of this formula, one from Alexandria in space group C2/m, lies 16 meV per atom below the crystal. That structure has a formation energy of −0.005 eV per atom and 18.6 Å³ per atom, and is listed with 11 atoms in its primitive cell. On its own mesh of k-points, that structure's gap is zero in r²SCAN.", "No lower state came from starting with parallel or opposed spins."]}, "run_times": {"relaxation_and_ground_state": ["The learned potential PET-MAD, first guess at the structure, which DFT may not use (11 atoms): 17 s on 4 vCPUs (AMD EPYC).", "r²SCAN single point, 8 runs (11 atoms): from 10 s (144 k-points, light settings) to 38 s (144 k-points, spin-polarised, light settings) on 4 vCPUs (Intel Xeon), summing to 2.8 min.", "r²SCAN single point, 4 runs (22 atoms, spin-polarised, light settings): from 11 s (72 k-points) to 28 s (96 k-points) on 16 vCPUs, summing to 84 s.", "r²SCAN relaxation, 2 runs (11 atoms): 17 s (189 k-points, 4 steps) and 25 s (432 k-points, 6 steps) on 16 vCPUs (Intel Xeon).", "r²SCAN single point with band energies (11 atoms, 288 k-points, bands at 193 k-points): 26 s on 16 vCPUs (Intel Xeon).", "r²SCAN single point with density of states (11 atoms, 128 k-points, 1,024-point k-mesh for the density of states): 23 s on 16 vCPUs (Intel Xeon).", "r²SCAN+SOC single point with density of states (11 atoms, 128 k-points, 1,024-point k-mesh for the density of states): 49 s on 16 vCPUs (Intel Xeon).", "Together these used 72 vCPU-minutes."]}}